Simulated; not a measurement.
{"formula": "Tl2CdSnTe4", "space_group": "I-42m", "property": "relaxed structure and formation energy", "method": {"name": "r²SCAN+rVV10", "program": "our DFT code", "known_error": "On compounds with a large volume per atom in our tests, it missed measured formation enthalpies by 0.06 eV per atom and volumes by 1.7% on average. Its competing phases and elements may have used any of our builds. Put on one zero, their energies agreed within 0.13 meV per atom in nine of ten, but about one magnetic run in fifty ended in another state."}, "notes": ["A learned potential took the relaxation's first steps, and DFT finished it. No distortion of lower symmetry was looked for, except any that an order of spins or orbitals brings, so the crystal may be unstable against one.", "The values with spin–orbit coupling rest on a further run, with no atom moved. All the others leave it out. In our tests on six compounds, our DFT code and VASP differed by 0.01 eV per atom on average in the coupling's effect on the formation energy.", "The hull is built from a list of measured and predicted phases of these elements, in the same method. Most of those were relaxed by a learned potential and then loosely by DFT, which in a few left the potential's cell as it was.", "Without spin–orbit coupling, which lowers free atoms of Tl, Pb, Bi and Po, the cohesive energy is too high.", "Our list of phases has no other structure of this formula, so none was compared.", "Without spin–orbit coupling, a narrow gap in r²SCAN+rVV10 of a compound of Sb, Te, Hg or Tl can be too wide as well as too narrow."], "caution": "Some of these results are doubtful; see the notes after them.", "values": {"formation_energy_eV_per_atom": -0.383, "energy_above_hull_meV_per_atom": 0, "cohesive_energy_eV_per_atom": 2.82, "band_gap_eV": 0.53, "gap_is_direct": false, "least_direct_gap_eV": 0.72, "density_g_per_cm3": 7.31, "volume_Å3_per_atom": 32.66, "magnetic_order": "none", "formation_energy_with_spin_orbit_eV_per_atom": -0.345, "band_gap_with_spin_orbit_eV": 0.46, "least_direct_gap_with_spin_orbit_eV": 0.59, "dimensions_of_bonding": 3, "is_polar": false, "nearest_neighbours_Å": {"Sn–Te": 2.78, "Cd–Te": 2.87, "Tl–Te": 3.57}, "neighbours": {"Tl": "8 Te (4 at 3.57 and 4 at 3.64 Å) and 2 Tl at 3.61 Å", "Cd": "4 Te at 2.87 Å [CdTe₄ tetrahedron, angles 98 to 115°]", "Sn": "4 Te at 2.78 Å [SnTe₄ tetrahedron, angles 103 to 113°]", "Te": "1 Sn at 2.78 Å, 1 Cd at 2.87 Å (Sn–Te–Cd 79°) and 4 Tl (2 at 3.57 and 2 at 3.64 Å)"}, "shortest_distances_of_other_pairs_Å": {"Cd–Sn": 3.61}, "lowest_mixture_of_other_formulas": [{"formula": "Tl2SnTe3", "space_group": "Pnma", "share_of_atoms": 0.75, "formation_energy_eV_per_atom": -0.316, "structure_is_from": "the Materials Project"}, {"formula": "CdTe", "space_group": "F-43m", "share_of_atoms": 0.25, "formation_energy_eV_per_atom": -0.517, "structure_is_from": "the Materials Project"}], "energy_above_that_mixture_meV_per_atom": -17}, "measured": ["Measured at 175 K: a = 8.425 Å and c = 7.217 Å (McGuire et al., Chemistry of Materials, 2005; COD 4000658). The relaxed volume is 2.0% larger. In the measured cell, the relaxed fractional coordinates put every atom within 0.02 Å of its measured place.", "Measured: volume 32.02 Å³/atom (175 K, diffraction)."], "structure": {"cell": {"a": 8.507, "c": 7.221}, "sites": [["Tl", "4c", 0, 0.5, 0], ["Cd", "2a", 0, 0, 0], ["Sn", "2b", 0, 0, 0.5], ["Te", "8i", 0.1807, 0.1807, 0.2595]], "relaxed_in": "r²SCAN+rVV10", "before_relaxation": {"source": "a measured one from the Crystallography Open Database", "space_group": "I-42m", "cell": {"a": 8.425, "c": 7.217}, "sites": [["Tl", "4c", 0, 0.5, 0], ["Cd", "2a", 0, 0, 0], ["Sn", "2b", 0, 0, 0.5], ["Te", "8i", 0.1821, 0.1821, 0.2604]]}}, "notes_on_the_results": {"notes": ["With a gap as narrow as this crystal's, r²SCAN+rVV10 can put the wrong valley lowest, as it does in Ge.", "Through its 8 Te, Tl shares faces with 2 Tl, edges with 4 Tl, 2 Cd and 2 Sn, and corners with 8 Tl, 4 Cd and 4 Sn. Through its 4 Te, Cd shares edges with 4 Tl and 2 Sn, and corners with 8 Tl. Through its 4 Te, Sn shares edges with 4 Tl and 2 Cd, and corners with 8 Tl.", "The formation energy is relative to hcp Tl, hcp Cd, grey Sn and trigonal Te.", "The relaxed crystal is itself among the listed phases, one from the Materials Project, and the Materials Project or the COD lists a sample in its space group.", "No moments survive from a start with parallel spins.", "The band gap is indirect, from the zone-boundary point k = (1, 0, 0) to a point near k = (0.5, 0.5, 0.26). The least direct gap lies at a point near k = (0, 0, 0.82). Here k is in the reciprocal axes of the conventional cell.", "Spin–orbit coupling changes the gap by at most a third, and on average narrows the direct gaps by under a third of the least one, so the bands are taken not to be inverted by it."]}, "run_times": {"relaxation_and_ground_state": ["Our DFT code, r²SCAN+rVV10 single point, 3 runs (8 atoms): from 11 s (32 k-points, spin-polarised) to 35 s (6×6×6 k-mesh) on 4 vCPUs, summing to 60 s.", "Our DFT code, r²SCAN+rVV10 relaxation (8 atoms, 4×4×4 k-mesh, 6 steps): 6 s on 16 vCPUs (AMD EPYC).", "Our DFT code, r²SCAN+rVV10 relaxation (8 atoms, 144 k-points, 4 steps): 18 s on 4 vCPUs (Intel Xeon 6975P-C).", "Our DFT code, r²SCAN+rVV10 single point with band energies, 2 runs (8 atoms, 5×5×5 k-mesh): 16 s (bands at 20 k-points) and 19 s (bands at 59 k-points) on 4 vCPUs (Intel Xeon).", "Our DFT code, r²SCAN+rVV10 single point with band energies (8 atoms, 5×5×5 k-mesh, bands at 15 k-points): 10 s on 16 vCPUs (Intel Xeon).", "Our DFT code, r²SCAN+rVV10+SOC single point with band energies (8 atoms, 45 k-points, bands at 12 k-points): 3 s on one H100 GPU.", "Our DFT code, r²SCAN+rVV10+SOC single point with band energies (8 atoms, 45 k-points, with a search for the band edges over many further k-points): 26 s on 16 vCPUs (Intel Xeon).", "Together these used 19 vCPU-minutes and 3 s of an H100."]}}